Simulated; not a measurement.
{"formula": "InAl7N8", "space_group": "Cm", "property": "point defect", "of": {"defect": "Ni on In's site"}, "method": {"name": "r²SCAN supercell at one k-point, searched from several starting structures in PBEsol, corrected for its size, and set against HSE06's band edges, with the energies of the states that are stable or nearly so from a larger supercell of 128 atoms", "program": "VASP 6.6.1, with our DFT code for the band edges and the permittivity, and pydefect 0.10.1 for the correction", "known_error": "Twenty-nine levels of Ti to Cu, nearly all in tetrahedral semiconductors, were 0.2 eV from measured ones on average, but both in gaps of over 3.5 eV were 0.8 too high; formation energies were 0.5 eV off for Schottky and Frenkel pairs, nearly all in halides, and a like calculation of neutral oxygen vacancies was 0.8 eV off; those tests had no larger supercell."}, "notes": ["Charges from +3 to −3 were calculated, in a supercell of 64 atoms whose images lie 9.8 Å apart. There, at one mean-value k-point, away from Γ, VASP relaxed 45 defect structures with PBEsol, and then, with r²SCAN, the best at each charge that the defect held. A relaxation stops, often at its first step in the second functional, once it is predicted to gain under 4 meV more in the first or 8 meV in the second, and that gain is counted. One that runs out of steps may have up to 50 meV left. The size correction (after Kumagai and Oba) uses a static permittivity of 8.2 to 9.5 by axis.", "The remaining notes are on the crystal's structure and ground state.", "The gap in r²SCAN is typically 20 to 30% too narrow, by our tests."], "caution": "Some of these results are doubtful; see the notes after them.", "values": {"host_band_gap_eV": 4.53, "stable_charges": [2, 1, 0, -1], "transition_levels": [{"charges": "+2/+1", "above_valence_band_eV": 0.12, "below_conduction_band_eV": 4.41}, {"charges": "+1/0", "above_valence_band_eV": 0.7, "below_conduction_band_eV": 3.83}, {"charges": "0/-1", "above_valence_band_eV": 2.73, "below_conduction_band_eV": 1.8}], "formation_energy_with_fermi_level_at_valence_band_top_eV": {"+3": 1.25, "+2": 0.97, "+1": 1.08, "0": 1.78, "-1": 4.51, "-2": 9.12}, "formation_energy_with_fermi_level_in_mid_gap_eV": 1.78, "growth_for_these_energies": {"chemical_potentials_from_elements_at_0_K_eV": {"Ni": -0.61, "In": 0.0}, "in_equilibrium_with": ["the phases into which the crystal would decompose, in its place", "elemental In", "solid AlN from the Materials Project", "solid Ni₃In₇ from the Materials Project"]}, "unpaired_electrons": {"+2": 1, "+1": 2, "0": 3, "-1": 2}, "capture_of_a_carrier": {"charge_before": -1, "captures": "hole", "zero_phonon_line_eV": 2.73, "relaxation_energy_eV": 0.53, "mean_phonon_energy_meV": 78, "huang_rhys_factor": 6.8, "classical_barrier_to_nonradiative_capture_eV": 2.3, "emission_peak_if_radiative_eV": 2.2, "emission_width_at_300_K_eV": 0.5}}, "structure": {"cell": {"a": 10.17, "b": 6.314, "c": 7.463, "beta": 132.77}, "sites": [["In", "2a", 0, 0, 0], ["Al", "2a", 0.0872, 0, 0.6678], ["Al", "2a", 0.5007, 0, 0.0077], ["Al", "2a", 0.5767, 0, 0.6676], ["Al", "4b", 0.2497, 0.2528, 0.5039], ["Al", "4b", 0.3372, 0.2498, 0.1753], ["N", "2a", 0.2086, 0, 0.0022], ["N", "2a", 0.277, 0, 0.6696], ["N", "2a", 0.6919, 0, 0.0059], ["N", "2a", 0.7505, 0, 0.6437], ["N", "4b", 0.0273, 0.2674, 0.1858], ["N", "4b", 0.4389, 0.2528, 0.5055]], "relaxed_in": "r²SCAN", "starting_structure": "an ordered model of a disordered alloy, made by putting other elements into a structure from the Materials Project or the Crystallography Open Database and relaxing it with the learned potential PET-OMat"}, "ground_state": {"method": "r²SCAN", "program": "our DFT code", "energy_above_hull_meV_per_atom": 46, "magnetic_order": "none"}, "notes_on_the_results": {"notes": ["Aligned by the mean electrostatic potential, HSE06's valence-band top lies 0.64 eV below r²SCAN's, and its conduction-band bottom 0.08 eV above r²SCAN's, whose gap is 3.81 eV with the supercell's settings. Unless it is said below, a deep level stays put while those edges move, so its depth changes by that edge's shift.", "With r²SCAN, VASP also relaxed the states that are stable or nearly so in a larger supercell, of 128 atoms whose images lie 12.0 Å apart, and corrected them likewise. That changed their energies by +0.08 eV at +3, +0.19 eV at +2, +0.08 eV at +1, +0.03 eV at 0, +0.07 eV at −1 and −0.01 eV at −2. The results include those changes, while the structures, the relaxation that follows a capture and any other state's energy are the first cell's. Counting from the valence-band top, the first cell alone gave (+2/+1) at 0.22 eV; (+1/0) at 0.75 eV; (0/−1) at 2.69 eV. A still larger cell might move (+2/+1) by up to as much again, either way.", "At a charge of −1, with two unpaired electrons and 85% of the atoms' spin on one Ni, it has 4 N at 1.99 to 2.03 Å, where In had 4 N at 2.08 to 2.11 Å. At a charge of 0, with three unpaired electrons and 69% of the atoms' spin on one Ni, it has 4 N at 1.94 Å, where In had 4 N at 2.08 to 2.11 Å. At a charge of +1, with two unpaired electrons and 70% of the atoms' spin on one Ni, it has 4 N at 1.88 to 1.93 Å, where In had 4 N at 2.08 to 2.11 Å. At a charge of +2, with one unpaired electron and 66% of the atoms' spin on one Ni, it has 4 N at 1.86 Å, where In had 4 N at 2.08 to 2.11 Å.", "By these energies the crystal can't form from N₂ at 1000 K and 1 bar (−1.03 eV for N), so, of the growths that its competing phases allow, the one that needs the least of that gas is taken, whether or not it is the best. These energies put the crystal 46 meV per atom above its competing phases of other formulas, so it is taken as level with them, which narrows the chemical potentials' range or fixes them.", "At a charge of −1 the defect can capture a hole from the valence-band top, which frees 2.73 eV. The atoms then move, by 0.9 amu^½ Å in mass-weighted distance, and give 0.53 eV to phonons, so the emission peaks at 2.20 eV. Of that relaxation, 0.23 eV is the correction for the cell's size, mostly for the ions' polarisation beyond it. The motion and its forces are only those within the cell. By the forces that set off that motion, the phonons' mean energy is 78 meV, and so the Huang–Rhys factor is 6.8. That makes the band 0.48 eV wide at half its height in the cold, and 0.50 eV at 300 K. The two states' parabolas cross 2.3 eV up, which is the classical barrier to capture without light. Any error in HSE06's gap passes into these energies. Stiff modes rule the phonons' mean energy, so the Huang–Rhys factor is a lower bound. This isn't the light of a transition within Ni's own d or f shells, which wasn't calculated. In our tests in GaN, this method's emission peaks were 0.15 to 0.9 eV too low.", "Where Ni has a partly filled d or f shell, its levels are less sure, since r²SCAN misplaces such a shell. That near the valence-band top, and at so high a charge, (+2/+1) may not lie in the gap at all, given the error of the correction for the cell's size.", "With the Fermi level at the valence-band top, the formation energy is 14.76 eV at a charge of −3. By these runs that charge is never stable, and in a larger cell the defect may not keep it.", "With the Fermi level less than 0.02 eV below the conduction-band bottom its energy is below zero, so it would form until it had pushed the Fermi level back.", "At a charge of +3, where it isn't stable, the last carriers may be the band's own, which only so small a cell holds near the defect. The level (+2/+1) lies inside r²SCAN's own valence band, and would leave the gap if it moved with that edge to HSE06's. Only the nearest neighbours are listed, so longer bonds may be left out. HSE06 often makes so wide a gap too narrow, by a few tenths of an eV or, in the widest, by over 2 eV, so levels may lie further from one edge or both than is given, and one just inside the true gap may be missed. The edges' error also passes into the formation energies of charged states, and of those with a shallow or localised carrier."]}, "run_times": {"this_property": ["Our DFT code, r²SCAN single point (16 atoms, 63 k-points): 10 s on 4 vCPUs (AMD EPYC).", "Our DFT code, HSE06 single point (16 atoms, 32 k-points): 27 s on 16 vCPUs (AMD EPYC).", "Our DFT code, r²SCAN single point with band energies (16 atoms, 108 k-points, bands at 4 k-points): 10 s on 4 vCPUs (AMD EPYC).", "Our DFT code, r²SCAN DFPT Γ-point phonons, permittivity and Born charges with their ground state (16 atoms, 63 k-points, 63-point k-mesh for the density and further k-points of its own for the field's response): 34 s on 16 vCPUs (Intel Xeon).", "pydefect, finite-size charge corrections, 54 runs: 2 to 3 s each on 4 vCPUs, summing to 2.3 min.", "Its runs, timed or not, include those on the perfect crystal, and any on an element, but not those behind its hull of competing phases."]}}